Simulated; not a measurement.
{"formula": "CrFePd14", "space_group": "P4/mmm", "property": "magnetic ground state among collinear orders", "method": {"name": "r²SCAN", "program": "dft", "known_error": "On metals of V to Ni other than oxides and halides in our tests, it told rightly whether a magnet has a net moment or is an antiferromagnet in 82 of 96, made strong magnets' net moments 14% too large on average, and gave moments to 13 of 22 that have no magnetic order. Its competing phases and elements may have used any of our builds. Put on one zero, their energies agreed within 0.13 meV per atom in nine of ten, but about one magnetic run in fifty ended in another state."}, "notes": ["The moments are spins alone, and a site's is that within a sphere whose radius is about 0.4 of its atom's shortest bond.", "A label such as Pd1 counts that element's sites, in the structure's order.", "Moments that are too large can reverse the polarisation's sign, as they do in iron.", "r²SCAN puts the magnetic metals Cr, Fe and Co too low in energy beside many of their compounds, so one that has been made can seem unstable, most of all where that element is among its competing phases.", "In our tests r²SCAN made most magnetic metals' net moments too large, a few by over half. A weak moment can be several times too large, and even a large one may not be real."], "caution": "Some of these results are doubtful; see the notes after them.", "values": {"magnetic_order": "ferrimagnetic", "kind_of_order_is_decided_in_this_method": true, "net_moment_μB_per_formula_unit": 3.35, "magnetisation_T": 0.17, "site_moments_μB": {"Cr": -3.28, "Fe": 3.6, "Pd1": 0.05, "Pd2": 0.28, "Pd3": 0.28, "Pd4": 0.25, "Pd5": 0.27}, "spin_polarisation_at_fermi_level_percent": -56, "list_of_orders": [{"order": "the ground state's order (spins opposed in all of the Cr–Fe pairs at 3.89 Å, none of the Cr–Cr pairs at 5.50 Å and none at 7.79 Å)", "energy_meV_per_magnetic_atom": -62}, {"order": "spins opposed in all of the Cr–Fe pairs at 3.89 Å, none of the Cr–Cr pairs at 5.50 Å and all at 7.79 Å", "energy_meV_per_magnetic_atom": -36}, {"order": "spins opposed in half of the Cr–Fe pairs at 3.89 Å, all of the Cr–Cr pairs at 5.50 Å and all at 7.79 Å", "energy_meV_per_magnetic_atom": -32}, {"order": "parallel spins", "energy_meV_per_magnetic_atom": 0}]}, "structure": {"cell": {"a": 5.521, "c": 7.741}, "sites": [["Cr", "1a", 0, 0, 0], ["Fe", "1c", 0.5, 0.5, 0], ["Pd", "1b", 0, 0, 0.5], ["Pd", "1d", 0.5, 0.5, 0.5], ["Pd", "2e", 0, 0.5, 0.5], ["Pd", "2f", 0, 0.5, 0], ["Pd", "8r", 0.251, 0.251, 0.2429]], "relaxed_in": "r²SCAN", "starting_structure": "a calculated one from the Alexandria database"}, "ground_state": {"method": "r²SCAN", "program": "dft", "energy_above_hull_meV_per_atom": 12}, "notes_on_the_results": {"notes": ["By their coarse meshes of k-points, the list's energies can be several meV off.", "The polarisation is averaged over about 0.1 eV, and is negative since it favours the minority spin.", "Spins are opposed in all of the Cr–Fe pairs at 3.90 Å and in none of the Cr–Cr pairs at 5.52 Å.", "This is the lowest state found from nine collinear starts. The list's distances and energies, per Cr or Fe atom, are from rougher runs with fewer k-points, on the structure relaxed from parallel spins. With the two compared states relaxed and with the full k-points, this state lies 70 meV per Cr or Fe atom below parallel spins. The list leaves out further states, from −22 up."]}}